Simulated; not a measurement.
{"formula": "CsRb2CdH5", "space_group": "I4/mcm", "property": "point defect", "of": {"defect": "H vacancy", "site": ["H", "4c", 0, 0, 0]}, "method": {"name": "r²SCAN supercell at one k-point, searched from several starting structures in PBEsol, corrected for its size, and set against HSE06's band edges", "program": "VASP 6.6.1, with our DFT code for the band edges and the permittivity, and pydefect 0.10.1 for the correction", "known_error": "Seven anion vacancies' levels were 0.6 eV from measured ones on average; formation energies were 0.5 eV off for Schottky and Frenkel pairs, nearly all in halides, and a like calculation of neutral oxygen vacancies was 0.8 eV off."}, "notes": ["The remaining notes are on the crystal's structure and ground state.", "The gap in r²SCAN is typically 20 to 30% too narrow, by our tests."], "caution": "Some of these results are doubtful; see the notes after them.", "structure": {"cell": {"a": 8.079, "c": 12.334}, "sites": [["Cs", "4a", 0, 0, 0.25], ["Rb", "8h", 0.1804, 0.6804, 0], ["Cd", "4b", 0, 0.5, 0.25], ["H", "4c", 0, 0, 0], ["H", "16l", 0.1269, 0.6269, 0.3413]], "relaxed_in": "r²SCAN", "starting_structure": "a calculated one from the Alexandria database"}, "values": {"host_band_gap_eV": 3.79, "stable_charges": [1, 0], "further_charges_may_be_stable": true, "transition_levels": [{"charges": "+1/0", "above_valence_band_eV": 2.56, "below_conduction_band_eV": 1.22}], "formation_energy_with_fermi_level_at_valence_band_top_eV": {"+1": -1.85, "0": 0.71, "-1": 4.62}, "formation_energy_with_fermi_level_in_mid_gap_eV": 0.04, "growth_for_these_energies": {"chemical_potentials_from_elements_at_0_K_eV": {"H": -0.32}, "in_equilibrium_with": ["solid Cs₃CdH₅ from the Materials Project", "solid Rb₃Cd₁₆ (structure by analogy)", "solid RbH from the Materials Project"]}, "unpaired_electrons": {"+1": 0, "0": 1}, "capture_of_a_carrier": {"charge_before": 0, "captures": "hole", "zero_phonon_line_eV": 2.56, "relaxation_energy_eV": 0.55, "mean_phonon_energy_meV": 71, "huang_rhys_factor": null, "classical_barrier_to_nonradiative_capture_eV": 1.83, "emission_peak_if_radiative_eV": 2.01, "emission_width_at_300_K_eV": 0.5}}, "ground_state": {"method": "r²SCAN", "program": "our DFT code", "energy_above_hull_meV_per_atom": 0, "magnetic_order": "none"}, "notes_on_the_results": {"notes": ["Charges from +1 to −1 were calculated, in a supercell of 72 atoms whose images lie 11.4 Å apart. There, at one mean-value k-point, away from Γ, VASP relaxed seven defect structures with PBEsol, and then, with r²SCAN, the best at each charge that the defect held. A relaxation stops, often at its first step in the second functional, once it is predicted to gain under 4 meV more in the first or 8 meV in the second, and that gain is counted. One that runs out of steps may have up to 50 meV left. The size correction (after Kumagai and Oba) uses a static permittivity of 7.4 to 8.1 by axis. Of two sites it is on the one that is lowest at a charge of +1, by 0.74 eV in PBEsol. Its other charges were started only there, and on another site its levels may differ.", "Aligned by the mean electrostatic potential, HSE06's valence-band top lies 0.46 eV below r²SCAN's, and its conduction-band bottom 0.16 eV above r²SCAN's, whose gap is 3.16 eV with the supercell's settings. Unless it is said below, a deep level stays put while those edges move, so its depth changes by that edge's shift.", "No negative state was found to be stable in the gap (though the crossing (0/−1) lies only 0.12 eV inside the conduction band).", "At a charge of +1, its 4 nearest Rb (at first 2.97 Å away) move about 0.2 Å outwards, and its 2 nearest Cs (at first 3.08 Å away) move about 0.15 Å outwards. At a charge of 0, with one unpaired electron and 73% of the atoms' spin on four Rb, its 4 nearest Rb (at first 2.97 Å away) move about 0.1 Å outwards, and its 2 nearest Cs (at first 3.08 Å away) move about 0.05 Å outwards.", "By these energies the crystal can't form from H₂ at 1000 K and 1 bar (−0.71 eV for H), so the growth that needs the least of that gas is taken, whether or not it is the best.", "At a charge of 0 the defect can capture a hole from the valence-band top, which frees 2.56 eV. The atoms then move, by 3.4 amu^½ Å in mass-weighted distance, and give 0.55 eV to phonons, so the emission peaks at 2.01 eV. Of that relaxation, 0.33 eV is the correction for the cell's size, mostly for the ions' polarisation beyond it. The motion and its forces are only those within the cell. By the forces that set off that motion, the phonons' mean energy is 71 meV, and so the Huang–Rhys factor is 7.7. That makes the band 0.47 eV wide at half its height in the cold, and 0.50 eV at 300 K. The two states' parabolas cross 1.8 eV up, which is the classical barrier to capture without light. Any error in HSE06's gap passes into these energies. Stiff modes rule the phonons' mean energy, and far softer ones the atoms' motion, so that Huang–Rhys factor can't be trusted. The hole is taken from its band's edge, though by this method it first traps itself in this crystal, by 0.23 eV, which would lower the zero-phonon line by as much. In our tests in GaN, this method's emission peaks were 0.15 to 0.9 eV too low.", "A separate search, for the crystal's doping limits, found this defect lower, with a formation energy at the valence-band top of 3.42 eV at a charge of −1, though perhaps on another site. So a stable charge or a level may be missing or wrong here.", "With the Fermi level less than 1.85 eV above the valence-band top its energy is below zero, so it would form until it had pushed the Fermi level back.", "HSE06 often makes so wide a gap too narrow, by a few tenths of an eV or, in the widest, by over 2 eV, so levels may lie further from one edge or both than is given, and one just inside the true gap may be missed. The edges' error also passes into the formation energies of charged states, and of those with a shallow or localised carrier."]}, "run_times": {"this_property": ["Our DFT code, r²SCAN single point (18 atoms, 3×3×3 k-mesh): 7 s on 4 vCPUs (Intel Xeon).", "Our DFT code, HSE06 single point with band energies (18 atoms, 16 k-points, bands at 1 k-point): 44 s on 16 vCPUs (Intel Xeon).", "Our DFT code, r²SCAN single point with band energies (18 atoms, 75 k-points, bands at 4 k-points): 11 s on 4 vCPUs (Intel Xeon).", "Our DFT code, r²SCAN DFPT Γ-point phonons, permittivity and Born charges with their ground state (18 atoms, 3×3×3 k-mesh, further k-points of its own for the field's response): 42 s on 16 vCPUs (Intel Xeon).", "pydefect, finite-size charge corrections, 8 runs: 1 to 4 s each on 4 vCPUs (AMD EPYC), summing to 20 s.", "Its runs, timed or not, include those on the perfect crystal, and any on an element, but not those behind its hull of competing phases."]}}